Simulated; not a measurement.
{"formula": "Cs2LiAl3F12", "space_group": "R-3m", "property": "point defect", "of": {"defect": "Ba on Cs's site"}, "method": {"name": "r²SCAN supercell at one k-point, searched from several starting structures in PBEsol, relaxed in VASP, given its energies by single points in our DFT code, corrected for its size, and set against HSE06's band edges", "program": "VASP 6.6.1 for the supercells' structures, with our DFT code for their energies, our DFT code for the band edges and the permittivity, and pydefect 0.10.1 for the correction", "known_error": "Twenty donors' levels were 0.15 eV from measured ones on average, but the seven deeper than 0.1 eV were 0.4 off and the worst 1.4; formation energies were 0.5 eV off for Schottky and Frenkel pairs, nearly all in halides, and a like calculation of neutral oxygen vacancies was 0.8 eV off. All those tests but the oxygen vacancies' had VASP's energies for the supercells, and not our DFT code's. The cells weren't relaxed again in our DFT code, which would usually change the energies only slightly. A capture's relaxation and emission peak are more sensitive to that."}, "notes": ["Charges from +1 to −1 were calculated, in a supercell of 72 atoms whose images lie 9.9 Å apart. There, at one mean-value k-point, away from Γ, VASP relaxed 13 defect structures with PBEsol, and then, with r²SCAN, the best at each charge that the defect held. A relaxation stops, often at its first step in the second functional, once it is predicted to gain under 4 meV more in the first or 8 meV in the second, and that gain is counted. One that runs out of steps may have up to 50 meV left. The size correction (after Kumagai and Oba) uses a static permittivity of 5.5 to 8.2 by axis.", "The remaining notes are on the crystal's structure and ground state.", "The gap of a halide in r²SCAN is typically 25 to 35% too narrow, by our tests."], "caution": "Some of these results are doubtful; see the notes after them.", "values": {"host_band_gap_eV": 9.62, "stable_charges": [1, 0], "transition_levels": [{"charges": "+1/0", "above_valence_band_eV": 8.67, "below_conduction_band_eV": 0.95}], "formation_energy_with_fermi_level_at_valence_band_top_eV": {"+1": -5.76, "0": 2.9}, "formation_energy_with_fermi_level_in_mid_gap_eV": -0.96, "growth_for_these_energies": {"favours_the_defect": "most", "chemical_potentials_from_elements_at_0_K_eV": {"Ba": -2.63, "Cs": -1.46}, "in_equilibrium_with": ["elemental Al", "solid Li₃AlF₆ from the Materials Project", "solid BaAlF₅ from the Materials Project"]}, "unpaired_electrons": {"+1": 0, "0": 1}, "capture_of_a_carrier": {"charge_before": 0, "captures": "hole", "zero_phonon_line_eV": 8.67, "relaxation_energy_eV": 1.0, "mean_phonon_energy_meV": 47, "huang_rhys_factor": null, "classical_barrier_to_nonradiative_capture_eV": null, "emission_peak_if_radiative_eV": 7.67, "emission_width_at_300_K_eV": 0.6}}, "structure": {"cell": {"a": 6.974, "c": 17.488}, "sites": [["Cs", "6c", 0, 0, 0.373], ["Li", "3a", 0, 0, 0], ["Al", "9d", 0.5, 0, 0.5], ["F", "18h", 0.1255, 0.8745, 0.1821], ["F", "18h", 0.1385, 0.8615, 0.9317]], "relaxed_in": "r²SCAN", "starting_structure": "a measured one from the Crystallography Open Database"}, "ground_state": {"method": "r²SCAN", "program": "our DFT code", "energy_above_hull_meV_per_atom": 0, "magnetic_order": "none"}, "notes_on_the_results": {"notes": ["Aligned by the mean electrostatic potential, HSE06's valence-band top lies 1.13 eV below r²SCAN's, and its conduction-band bottom 0.17 eV above r²SCAN's, whose gap is 8.31 eV with the supercell's settings. Unless it is said below, a deep level stays put while those edges move, so its depth changes by that edge's shift.", "The formation energies and levels are from single points in our DFT code with r²SCAN, at the same k-point, on the structures that VASP relaxed: the perfect cell's and the defect's at charges of +1, 0 and −1. The elements' energies are our DFT code's too, as the chemical potentials are. The structures, the spins, the orbitals that decide which states count and the relaxation that follows a capture are VASP's. So are r²SCAN's own gap and band edges above, and the energy by which the perfect crystal traps a carrier, which therefore compares only roughly with the energies here.", "No negative state was found to be stable in the gap (though the crossing (0/−1) lies only 0.38 eV inside the conduction band).", "At a charge of +1, it has 13 F at 2.71 to 3.81 Å, where Cs had 18 F at 3.02 to 3.67 Å (of which 5 F are now 3.49 to 4.16 Å away), and lies 0.5 Å off the site. At a charge of 0, with one unpaired electron and 74% of the atoms' spin on one Ba, it has 12 F at 2.70 to 3.85 Å, where Cs had 18 F at 3.02 to 3.67 Å (of which 6 F are now 3.53 to 4.42 Å away), and lies 0.8 Å off the site.", "At a charge of 0 the defect can capture a hole from the valence-band top, which frees 8.67 eV. The atoms then move, and give 1.00 eV to phonons, so the emission peaks at 7.67 eV. Of that relaxation, 0.62 eV is the correction for the cell's size, mostly for the ions' polarisation beyond it. The motion and its forces are only those within the cell. By the forces that set off that motion, the phonons' mean energy is 47 meV. That makes the band 0.51 eV wide at half its height in the cold, and 0.60 eV at 300 K. The classical barrier to capture and the Huang–Rhys factor are too sensitive to the small forces that were left on the initial structure to be given. Any error in HSE06's gap passes into these energies. Stiff modes rule the phonons' mean energy, and far softer ones may rule the atoms' motion, so a Huang–Rhys factor made from that energy couldn't be trusted. The hole is taken from its band's edge, though by this method it first traps itself in this crystal, by 1.86 eV, which would lower the zero-phonon line by as much. In our tests in GaN, this method's emission peaks were 0.15 to 0.9 eV too low.", "These numbers aren't settled, and are only for information. With the Fermi level at the valence-band top, the formation energy came out at 12.90 eV at a charge of −1.", "F₂ is taken as no richer than at 1000 K and 1 bar, and all else is at 0 K. With the Fermi level less than 5.76 eV above the valence-band top its energy is below zero, so it would form until it had pushed the Fermi level back.", "Only the nearest neighbours are listed, so longer bonds may be left out. HSE06 often makes so wide a gap too narrow, by a few tenths of an eV or, in the widest, by over 2 eV, so levels may lie further from one edge or both than is given, and one just inside the true gap may be missed. The edges' error also passes into the formation energies of charged states, and of those with a shallow or localised carrier."]}, "run_times": {"this_property": ["Our DFT code, r²SCAN single point (18 atoms, 50 k-points): 7 s on 4 vCPUs (AMD EPYC).", "Our DFT code, HSE06 single point with band energies (18 atoms, 3×3×3 k-mesh, bands at 1 k-point): 25 s on 16 vCPUs (AMD EPYC).", "Our DFT code, r²SCAN single point with band energies (18 atoms, 108 k-points, bands at 4 k-points): 10 s on 4 vCPUs (AMD EPYC).", "Our DFT code, r²SCAN DFPT Γ-point phonons, permittivity and Born charges with their ground state (18 atoms, 50 k-points, further k-points of its own for the field's response): 27 s on 16 vCPUs (AMD EPYC).", "pydefect, finite-size charge corrections, 14 runs: 2 s each on 4 vCPUs (Intel Xeon), summing to 28 s.", "Our DFT code, r²SCAN single point, 4 runs (72 atoms, 1 k-point): from 31 s (charged cell) to 59 s (spin-polarised) on 4 vCPUs (Intel Xeon), summing to 2.6 min.", "Its runs, timed or not, include those on the perfect crystal, and any on an element, but not those behind its hull of competing phases."]}}